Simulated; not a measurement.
{"formula": "Ba2SiO4", "space_group": "Pnma", "property": "phonon spectrum", "method": {"name": "harmonic phonons by finite displacements in r²SCAN", "program": "The DFT code for the forces and phonopy 4.13 for the interpolation, with our own scripts for the force constants and sums", "known_error": "In our tests of r²SCAN on insulators without moments, the highest optical frequency at Γ, without any longitudinal shift, was typically 1.3% from the measured one (91 crystals) and the entropy at 298 K 1.2% (62), with nine in ten within about 6 and 4%, but one soft polar mode was 30% too low."}, "notes": ["The force constants are from frozen waves at 8 distinct wavevectors, on a superlattice that is at least 11 Å across.", "The LO–TO splitting is from Born charges and ε∞ found by perturbation theory with r²SCAN.", "The optical frequencies at Γ are without the shift of the longitudinal modes.", "The sums over the modes are given whether or not the crystal survives to each temperature, and leave out anharmonicity and thermal expansion.", "An instability between the calculated wavevectors could be missed, as could a weak one to a uniform strain.", "The Debye temperature is that of a Debye spectrum with the same mean frequency, and can lie far from the usual one, which rests on the sound waves.", "The dispersion's lines are in the reciprocal axes of the conventional cell, and run from Γ up to the wave that doubles the primitive cell. A point with * is interpolated, which is least sure for the lowest branches, and can make a real mode imaginary. At ζ = 0 the longitudinal modes have their shift for that direction.", "Wavevectors q are in the reciprocal axes of the conventional cell.", "The remaining notes are on the crystal's structure and ground state.", "The gap in r²SCAN is typically 20 to 30% too narrow, by our tests."], "values": {"has_imaginary_modes": false, "highest_frequency_cm-1": 979, "optical_frequencies_at_gamma_cm-1": [48, 58, 58, 64, 65, 70, 73, 81, 82, 84, 85, 87, 90, 97, 98, 99, 100, 108, 111, 112, 118, 127, 130, 132, 146, 146, 148, 150, 155, 156, 159, 159, 166, 172, 173, 174, 178, 185, 192, 194, 194, 204, 208, 235, 239, 341, 343, 344, 358, 358, 361, 365, 388, 482, 482, 484, 485, 490, 493, 494, 495, 500, 504, 518, 532, 823, 824, 824, 826, 861, 869, 872, 894, 894, 895, 896, 907, 915, 920, 930, 933], "highest_longitudinal_frequency_at_gamma_cm-1": 979, "frequencies_at_zone_boundary_cm-1": {"q = (0, 0, 1/2)": [31, 31, 41, 41, 62, 62, 70, 70, 73, 73, 86, 86, 90, 90, 91, 91, 95, 95, 104, 104, 110, 110, 117, 117, 121, 121, 131, 131, 153, 153, 157, 157, 161, 161, 162, 162, 169, 169, 184, 184, 189, 189, 195, 195, 217, 217, 263, 263, 343, 343, 350, 350, 360, 360, 379, 379, 482, 482, 486, 486, 494, 494, 497, 497, 499, 499, 529, 529, 825, 825, 825, 825, 865, 865, 894, 894, 896, 896, 911, 911, 922, 922, 936, 936], "q = (1/2, 0, 0)": [45, 45, 54, 54, 68, 68, 71, 71, 78, 78, 82, 82, 88, 88, 94, 94, 99, 99, 102, 102, 110, 110, 124, 124, 129, 129, 143, 143, 145, 145, 157, 157, 158, 158, 161, 161, 167, 167, 186, 186, 186, 186, 190, 190, 227, 227, 266, 266, 348, 348, 353, 353, 354, 354, 380, 380, 482, 482, 484, 484, 485, 485, 492, 492, 510, 510, 519, 519, 825, 825, 828, 828, 866, 866, 890, 890, 894, 894, 895, 895, 931, 931, 959, 959], "q = (0, 1/2, 1/2)": [52, 52, 55, 55, 70, 70, 75, 75, 79, 79, 83, 83, 89, 89, 95, 95, 98, 98, 106, 106, 117, 117, 129, 129, 138, 138, 142, 142, 143, 143, 159, 159, 161, 161, 168, 168, 186, 186, 191, 191, 203, 203, 213, 213, 218, 218, 228, 228, 344, 344, 349, 349, 376, 376, 378, 378, 473, 473, 490, 490, 497, 497, 506, 506, 514, 514, 516, 516, 822, 822, 824, 824, 865, 865, 865, 865, 906, 906, 915, 915, 915, 915, 958, 958], "q = (0, 1/2, 0)": [54, 54, 58, 58, 64, 64, 70, 70, 81, 81, 88, 88, 89, 89, 93, 93, 103, 103, 109, 109, 119, 119, 126, 126, 128, 128, 144, 144, 151, 151, 153, 153, 166, 166, 172, 172, 182, 182, 198, 198, 204, 204, 207, 207, 216, 216, 226, 226, 342, 342, 352, 352, 372, 372, 381, 381, 476, 476, 487, 487, 497, 497, 507, 507, 511, 511, 518, 518, 823, 823, 824, 824, 864, 864, 866, 866, 907, 907, 910, 910, 919, 919, 959, 959], "q = (1/2, 0, 1/2)": [56, 56, 57, 57, 63, 63, 64, 64, 82, 82, 88, 88, 91, 91, 92, 92, 106, 106, 111, 111, 112, 112, 127, 127, 129, 129, 133, 133, 137, 137, 155, 155, 157, 157, 166, 166, 168, 168, 182, 182, 186, 186, 191, 191, 242, 242, 248, 248, 349, 349, 353, 353, 360, 360, 380, 380, 483, 483, 484, 484, 487, 487, 492, 492, 512, 512, 513, 513, 826, 826, 827, 827, 872, 872, 886, 886, 895, 895, 895, 895, 936, 936, 952, 952], "q = (1/2, 1/2, 0)": [59, 59, 59, 59, 77, 77, 77, 77, 88, 88, 88, 88, 96, 96, 96, 96, 117, 117, 117, 117, 123, 123, 123, 123, 144, 144, 144, 144, 153, 153, 153, 153, 171, 171, 171, 171, 176, 176, 176, 176, 202, 202, 202, 202, 231, 231, 231, 231, 352, 352, 352, 352, 378, 378, 378, 378, 480, 480, 480, 480, 491, 491, 491, 491, 514, 514, 514, 514, 825, 825, 825, 825, 866, 866, 866, 866, 912, 912, 912, 912, 939, 939, 939, 939], "q = (1/2, 1/2, 1/2)": [60, 60, 60, 60, 78, 78, 78, 78, 79, 79, 79, 79, 97, 97, 97, 97, 116, 116, 116, 116, 128, 128, 128, 128, 142, 142, 142, 142, 151, 151, 151, 151, 170, 170, 170, 170, 177, 177, 177, 177, 203, 203, 203, 203, 234, 234, 234, 234, 352, 352, 352, 352, 377, 377, 377, 377, 482, 482, 482, 482, 491, 491, 491, 491, 513, 513, 513, 513, 825, 825, 825, 825, 865, 865, 865, 865, 911, 911, 911, 911, 940, 940, 940, 940]}, "dispersion_cm-1": {"(ζ, 0, 0)": {"ζ = 0": [0, 0, 0, 48, 58, 58, 64, 65, 70, 75, 81, 82, 84, 85, 87, 90, 97, 98, 99, 100, 108, 111, 114, 118, 127, 130, 132, 146, 146, 148, 150, 155, 156, 159, 159, 166, 173, 174, 178, 185, 185, 192, 194, 204, 208, 235, 235, 298, 341, 343, 344, 358, 358, 361, 365, 388, 481, 481, 484, 485, 490, 493, 495, 497, 504, 518, 522, 532, 823, 824, 824, 826, 861, 869, 872, 894, 894, 895, 896, 915, 920, 930, 933, 979], "ζ = 1/4*": [30, 31, 46, 58, 60, 66, 68, 69, 70, 77, 79, 83, 87, 87, 91, 91, 93, 98, 99, 101, 104, 115, 123, 123, 129, 130, 135, 144, 145, 148, 153, 153, 156, 158, 158, 170, 171, 171, 178, 181, 188, 191, 192, 196, 216, 233, 245, 289, 343, 346, 347, 355, 359, 361, 365, 388, 480, 483, 484, 484, 486, 492, 494, 494, 508, 510, 524, 525, 824, 824, 826, 828, 863, 869, 876, 894, 894, 895, 896, 907, 927, 931, 940, 974], "ζ = 1/2": [45, 45, 54, 54, 68, 68, 71, 71, 78, 78, 82, 82, 88, 88, 94, 94, 99, 99, 102, 102, 110, 110, 124, 124, 129, 129, 143, 143, 145, 145, 157, 157, 158, 158, 161, 161, 167, 167, 186, 186, 186, 186, 190, 190, 227, 227, 266, 266, 348, 348, 353, 353, 354, 354, 380, 380, 482, 482, 484, 484, 485, 485, 492, 492, 510, 510, 519, 519, 825, 825, 828, 828, 866, 866, 890, 890, 894, 894, 895, 895, 931, 931, 959, 959]}, "(0, ζ, 0)": {"ζ = 0": [0, 0, 0, 48, 58, 58, 64, 65, 70, 73, 81, 82, 84, 87, 90, 91, 97, 98, 99, 105, 108, 111, 112, 118, 127, 132, 146, 146, 148, 150, 155, 156, 159, 159, 159, 166, 172, 174, 178, 185, 192, 194, 194, 204, 208, 235, 239, 267, 341, 343, 344, 358, 358, 361, 365, 388, 481, 481, 485, 490, 493, 494, 495, 500, 504, 504, 518, 532, 823, 824, 824, 826, 861, 869, 872, 894, 895, 896, 907, 915, 920, 930, 933, 964], "ζ = 1/4*": [32, 40, 54, 56, 60, 66, 66, 66, 71, 79, 85, 86, 86, 86, 94, 95, 98, 102, 109, 112, 113, 116, 116, 118, 128, 129, 135, 146, 147, 153, 155, 158, 167, 169, 170, 176, 176, 180, 182, 189, 193, 194, 199, 203, 210, 220, 226, 256, 339, 349, 351, 359, 359, 366, 370, 386, 476, 479, 485, 491, 494, 497, 502, 504, 505, 511, 516, 526, 823, 823, 824, 825, 861, 866, 868, 881, 901, 904, 906, 912, 920, 926, 942, 964], "ζ = 1/2": [54, 54, 58, 58, 64, 64, 70, 70, 81, 81, 88, 88, 89, 89, 93, 93, 103, 103, 109, 109, 119, 119, 126, 126, 128, 128, 144, 144, 151, 151, 153, 153, 166, 166, 172, 172, 182, 182, 198, 198, 204, 204, 207, 207, 216, 216, 226, 226, 342, 342, 352, 352, 372, 372, 381, 381, 476, 476, 487, 487, 497, 497, 507, 507, 511, 511, 518, 518, 823, 823, 824, 824, 864, 864, 866, 866, 907, 907, 910, 910, 919, 919, 959, 959]}, "(0, 0, ζ)": {"ζ = 0": [0, 0, 0, 48, 58, 62, 64, 65, 70, 73, 81, 82, 84, 85, 87, 90, 97, 98, 100, 108, 111, 111, 112, 118, 127, 130, 132, 146, 146, 148, 153, 155, 158, 159, 166, 172, 173, 174, 178, 185, 192, 194, 194, 199, 204, 235, 239, 278, 341, 343, 344, 358, 358, 361, 365, 388, 481, 484, 485, 490, 493, 494, 495, 496, 500, 509, 518, 532, 823, 824, 826, 827, 861, 869, 894, 894, 895, 896, 907, 915, 917, 930, 933, 936], "ζ = 1/4*": [16, 22, 36, 43, 55, 66, 67, 67, 69, 75, 83, 83, 85, 87, 89, 91, 95, 99, 107, 107, 110, 111, 111, 115, 125, 127, 130, 141, 148, 152, 155, 155, 157, 158, 165, 170, 170, 172, 183, 185, 187, 193, 194, 196, 208, 228, 249, 274, 342, 344, 345, 356, 358, 361, 370, 386, 482, 483, 485, 488, 493, 494, 495, 496, 500, 504, 524, 531, 824, 824, 826, 826, 862, 868, 894, 894, 896, 896, 908, 913, 919, 927, 935, 936], "ζ = 1/2": [31, 31, 41, 41, 62, 62, 70, 70, 73, 73, 86, 86, 90, 90, 91, 91, 95, 95, 104, 104, 110, 110, 117, 117, 121, 121, 131, 131, 153, 153, 157, 157, 161, 161, 162, 162, 169, 169, 184, 184, 189, 189, 195, 195, 217, 217, 263, 263, 343, 343, 350, 350, 360, 360, 379, 379, 482, 482, 486, 486, 494, 494, 497, 497, 499, 499, 529, 529, 825, 825, 825, 825, 865, 865, 894, 894, 896, 896, 911, 911, 922, 922, 936, 936]}}, "density_of_states": {"bin_width_cm-1": 50, "percent_of_modes": [2, 18, 16, 16, 5, 1, 2, 8, 0, 9, 5, 0, 0, 0, 0, 0, 5, 6, 7, 1]}, "mean_frequency_cm-1": 349, "mean_frequency_by_element_cm-1": {"Ba": 102, "Si": 586, "O": 414}, "debye_temperature_of_the_mean_frequency_K": 670, "widest_gap_cm-1": 290, "branch_groups": [{"branches": 48, "range_cm-1": [0, 298], "kinetic_energy_percent": {"Ba": 50, "O": 43}}, {"branches": 8, "range_cm-1": [339, 388], "kinetic_energy_percent": {"O": 98}}, {"branches": 12, "range_cm-1": [473, 532], "kinetic_energy_percent": {"O": 75, "Si": 24}}, {"branches": 4, "range_cm-1": [822, 828], "kinetic_energy_percent": {"O": 96}}, {"branches": 12, "range_cm-1": [861, 979], "kinetic_energy_percent": {"O": 56, "Si": 44}}], "zero_point_energy_meV_per_atom": 65.0, "vibrational_free_energy_meV_per_atom": {"50 K": 65, "100 K": 62, "200 K": 47, "298 K": 25, "600 K": -79, "1000 K": -271}, "vibrational_entropy_J_per_K_mol_atoms": {"50 K": 2.9, "100 K": 8.7, "200 K": 18.1, "298 K": 25.1, "600 K": 39.9, "1000 K": 52.0}, "isochoric_heat_capacity_J_per_K_mol_atoms": {"50 K": 5.6, "100 K": 11.0, "200 K": 16.2, "298 K": 19.1, "600 K": 22.8, "1000 K": 24.1}, "isochoric_specific_heat_at_298_K_J_per_g_K": 0.364, "mean_on_site_force_constant_N_per_m": {"Ba": 102, "Si": 730, "O": 235}, "rms_displacement_along_one_axis_at_298_K_Å": {"Ba": 0.092, "Si": 0.073, "O": 0.114}, "rms_displacement_along_one_axis_at_0_K_Å": {"Ba": 0.038, "Si": 0.042, "O": 0.065}, "rms_displacement_by_axis_at_298_K_Å": {"Ba": {"a": 0.082, "b": 0.098, "c": 0.096}, "Si": {"a": 0.071, "b": 0.075, "c": 0.074}, "O": {"a": 0.104, "b": 0.118, "c": 0.118}}}, "measured": ["Measured: heat capacity 134.7 J/(mol K) (296.34 K).", "Measured: heat capacity 134.9 J/(mol K), or 19.27 J/(K·mol of atoms) (298 K).", "Measured: heat capacity 134.9 J/(mol K) (298 K).", "Measured: highest zone-centre phonon 910 cm⁻¹ (powder, Raman).", "Measured: standard entropy 42.1 cal/(mol K) (298 K).", "Measured: standard entropy 176.1 J/(mol K) (298 K)."], "structure": {"cell": {"a": 7.521, "b": 5.802, "c": 10.257}, "sites": [["Ba", "4c", 0.0086, 0.25, 0.1943], ["Ba", "4c", 0.339, 0.25, 0.9155], ["Si", "4c", 0.272, 0.25, 0.5794], ["O", "4c", 0.1941, 0.25, 0.4291], ["O", "4c", 0.4885, 0.25, 0.584], ["O", "8d", 0.1928, 0.0189, 0.6498]], "relaxed_in": "r²SCAN", "starting_structure": "a guess, made by putting other elements into another crystal's structure, and relaxing or resizing it with learned potentials"}, "ground_state": {"method": "r²SCAN", "program": "dft", "energy_above_hull_meV_per_atom": 0, "magnetic_order": "none"}, "notes_on_the_results": {"notes": ["The zone's boundary is listed only where a wave doubles the cell. The softest mode there has 73% of its kinetic energy on Ba and 20% on O, and moves the atoms mostly along b. O moves furthest.", "The remaining notes are on the crystal's structure and ground state.", "The crystal's relaxation began in space group P2_1/c with 28 atoms in the primitive cell, and ended within 0.03 Å of the higher symmetry of space group Pnma."]}, "run_times": {"this_property": ["r²SCAN single point (28 atoms, 32 k-points): 33 s on 4 vCPUs (AMD EPYC).", "r²SCAN single point, 109 runs: from 12 s (28 atoms, 32 k-points) to 63 s (56 atoms, 16 k-points) on 16 vCPUs, summing to 40 min.", "r²SCAN DFPT permittivity and Born charges with their ground state (28 atoms, 24 k-points, further k-points of its own for the field's response): 31 s on 16 vCPUs (AMD EPYC).", "phonopy, phonon spectrum and thermal properties from given force constants (28 atoms): 5 s on 4 vCPUs (AMD EPYC).", "phonopy, phonon density of states from given force constants (28 atoms): 3 s on 4 vCPUs (AMD EPYC).", "phonopy, phonon dispersion from given force constants (28 atoms): 2 s on 4 vCPUs (AMD EPYC).", "Together these used 11 vCPU-hours."]}}